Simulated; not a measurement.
{"formula": "FeI2", "space_group": "P-3m1", "property": "a calculation that gave no result", "of": "relaxed structure and ground state", "method": {"name": "AM05", "program": "VASP 6.6.1", "in_general": "The crystal is relaxed with density functional theory in VASP, a plane-wave PAW code, using AM05, a GGA functional, with spin. DFT starts from a learned potential's guess (PET-MAD or PET-OMat) where that lies near the starting structure, and from the starting structure too where the guess goes far. A few collinear magnetic orders are tried wherever a moment survives, and the relaxation keeps the starting symmetry unless such an order lowers it. All this is at 0 K, for perfectly ordered crystals, without zero-point energy, spin–orbit coupling, a Hubbard U or long-range dispersion forces. VASP gives the energies, forces and stresses, and our own optimiser moves the atoms and the cell, with the stress corrected for the finite cutoff."}, "notes": ["Its times may leave out other runs that it had begun."], "structure": {"relaxed_in": null, "starting_structure": "a calculated one from the Materials Project", "before_relaxation": {"space_group": "P-3m1", "cell": {"a": 4.038, "c": 7.041}, "sites": [["Fe", "1a", 0, 0, 0], ["I", "2d", "1/3", "2/3", 0.2272]]}}, "notes_on_the_results": {"notes": ["The electrons did not reach self-consistency."]}, "run_times": {"this_calculation": ["VASP, AM05 single point (3 atoms, 75 k-points, spin-polarised, light settings): 15 s on 16 vCPUs (Intel Xeon).", "The learned potential PET-OMat, finite-difference Hessian to precondition DFT's relaxation, 2 runs (3 atoms): 10 to 11 s each on 4 vCPUs (AMD EPYC).", "VASP, AM05 relaxation, with its SCF unconverged, 3 runs (3 atoms, spin-polarised): from 22 min (144 k-points) to 45 min (243 k-points) on 16 vCPUs, summing to 97 min.", "VASP, check of an input that wasn't run, unfinished, 2 runs: 2 to 3 s each on 16 vCPUs.", "VASP, AM05 relaxation (3 atoms, 243 k-points, spin-polarised, 12 steps): 31 min on 16 vCPUs (AMD EPYC).", "Together these used 34 vCPU-hours."]}}